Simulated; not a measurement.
{"formula": "TmNbO4", "space_group": "C2/c", "property": "refractive index and optical absorption", "method": {"name": "r²SCAN by independent particles, moved to HSE06's gap, without excitons, local fields, phonons or spin–orbit coupling", "program": "our DFT code"}, "notes": ["The 4f electrons of Tm are held in the core, so every transition from or to them is missing, and the real crystal can absorb light below these onsets.", "The onsets share the error of HSE06's gap. In our tests on 35 oxides of early transition metals to which it gave over 4 eV, HSE06's gap was always wider than the measured one, mostly an edge of absorption, by 1.0 eV on average.", "The remaining notes are on the crystal's structure and ground state.", "Tm is calculated as trivalent, with its 4f electrons held in the core, so their moment and levels are left out. Its PAW file is pslibrary's, regenerated with an added f projector that was set by agreement with VASP.", "The gap in r²SCAN is usually too narrow, but the 4f levels that are left out, above all Pr's and Tb's, can really lie inside a wide gap, and make the real one narrower still."], "values": {"refractive_index_at_long_wavelengths": 2.1, "electronic_permittivity": 4.43, "refractive_index_at_589_nm": 2.15, "refractive_index_at_589_nm_by_polarisation": {"along b": 2.09, "nearly perpendicular to the bc plane": 2.13, "at 8° from c": 2.22}, "birefringence_at_long_wavelengths": 0.116, "birefringence_at_589_nm": 0.126, "abbe_number": 37, "onset_of_direct_absorption_at_1_per_μm_eV": 5.44, "onset_above_band_gap_eV": 0.21, "onset_of_direct_absorption_at_10_per_μm_eV": 5.67, "direct_absorption_at_589_nm_per_μm": 0, "efficiency_of_an_ideal_solar_cell_0.5_μm_thick_by_direct_absorption_percent": 0.0}, "structure": {"cell": {"a": 7.015, "b": 10.822, "c": 5.054, "beta": 132.14}, "sites": [["Tm", "4e", 0, 0.1281, 0.25], ["Nb", "4e", 0, 0.6097, 0.25], ["O", "8f", 0.1649, 0.2879, 0.663], ["O", "8f", 0.2499, 0.0322, 0.7934]], "relaxed_in": "r²SCAN", "starting_structure": "a calculated one from the Materials Project"}, "ground_state": {"method": "r²SCAN", "program": "our DFT code", "energy_above_hull_meV_per_atom": 0, "magnetic_order_without_4f_moments": "none"}, "notes_on_the_results": {"notes": ["Every transition is moved up by 1.10 eV, which makes the least direct gap 5.39 eV, as in HSE06. The band gap in HSE06 is 5.22 eV, and without phonons nothing is absorbed between the two.", "The transition across r²SCAN's least direct gap, at Γ, is forbidden or nearly so: its Kane energy 2|p|²/m is under 0.01 eV. The first transition at that point whose mean Kane energy is 1 eV or more lies 0.84 eV higher.", "Some polarisation reaches 1 per μm at 5.40 eV, and at 5.62 eV all of them do, a spread of 0.21 eV. The first polarisation lies nearly perpendicular to the ab plane and the last along b, 90° apart.", "Up to 12 eV, the mean ε₂, smoothed, has peaks of 5.8 at 6.6 eV and 7.3 at 9.7 eV."], "on_the_method": {"known_error": "We have no test with 4f electrons held in the core, and in our tests on 54 other crystals with direct gaps over 1.2 eV, it missed the refractive index measured below the gap by 3% on average."}}, "run_times": {"this_property": ["Our DFT code, HSE06 single point with band energies (12 atoms, 45 k-points, bands at 10 k-points): 68 s on 16 vCPUs (AMD EPYC).", "Our DFT code, r²SCAN single point with independent-particle optics, 2 runs (12 atoms, 128 k-points): 17 s (1 k-point for the optics, 40 empty bands) and 3.5 min (53 empty bands) on 4 vCPUs (AMD EPYC).", "Together these used 33 vCPU-minutes."]}}